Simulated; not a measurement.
{"formula": "Cu4IBr2Cl", "space_group": "I-42m", "property": "relaxed structure and formation energy", "method": {"name": "r²SCAN", "program": "dft", "known_error": "On oxides and halides in our tests, it missed measured formation enthalpies by 0.07 eV per atom and volumes by 1% on average. Its competing phases and elements may have used any of our builds. Put on one zero, their energies agreed within 0.13 meV per atom in nine of ten, but about one magnetic run in fifty ended in another state."}, "notes": ["A learned potential took the relaxation's first steps, and DFT finished it. No distortion of lower symmetry was looked for, except any that an order of spins or orbitals brings, so the crystal may be unstable against one.", "The values with spin–orbit coupling rest on a further run, with no atom moved. All the others leave it out.", "The hull is built from a list of measured and predicted phases of these elements, in the same method. Most of those were relaxed by a learned potential and then loosely by DFT, which in a few left the potential's cell as it was.", "In our tests the cohesive energies of 22 transition metals missed by 0.4 eV per atom on average, and a compound carries its elements' errors in proportion.", "Our list of phases has no other structure of this formula, so none was compared.", "r²SCAN binds monovalent Cu in halides too weakly against divalent Cu and the metal, by 0.3 to 0.5 eV for each Cu atom in our tests against measurement. So it makes the real CuCl, CuBr and CuI unstable, and halides with less Cu too stable.", "r²SCAN puts Cu's and Ag's filled d levels too high, so such a compound's gap is typically 1 to 2 eV too narrow, and can close."], "structure": {"cell": {"a": 5.653, "c": 11.435}, "sites": [["Cu", "8i", 0.2315, 0.2315, 0.376], ["I", "2a", 0, 0, 0], ["Br", "4d", 0, 0.5, 0.25], ["Cl", "2b", 0, 0, 0.5]], "relaxed_in": "r²SCAN", "before_relaxation": {"source": "a calculated one from the Alexandria database", "space_group": "I-42m", "cell": {"a": 5.725, "c": 11.493}, "sites": [["Cu", "8i", 0.2338, 0.2338, 0.3762], ["I", "2a", 0, 0, 0], ["Br", "4d", 0, 0.5, 0.25], ["Cl", "2b", 0, 0, 0.5]]}}, "values": {"formation_energy_eV_per_atom": -0.344, "energy_above_hull_meV_per_atom": 50, "cohesive_energy_eV_per_atom": 2.94, "band_gap_eV": 1.13, "gap_is_direct": true, "least_direct_gap_eV": 1.13, "density_g_per_cm3": 5.24, "volume_Å3_per_atom": 22.84, "magnetic_order": "none", "formation_energy_with_spin_orbit_eV_per_atom": -0.338, "band_gap_with_spin_orbit_eV": 1.09, "least_direct_gap_with_spin_orbit_eV": 1.09, "dimensions_of_bonding": 3, "is_polar": false, "nearest_neighbours_Å": {"Cu–Cl": 2.33, "Cu–Br": 2.47, "Cu–I": 2.57}, "neighbours": {"Cu": "1 Cl at 2.33 Å, 2 Br at 2.47 Å and 1 I at 2.57 Å [CuClBr₂I tetrahedron, angles 106 to 114°]", "I": "4 Cu at 2.57 Å", "Br": "4 Cu at 2.47 Å", "Cl": "4 Cu at 2.33 Å"}, "shortest_distances_of_other_pairs_Å": {"Cu–Cu": 3.7}, "lowest_mixture_of_other_formulas": [{"formula": "Cu3Br4", "space_group": "P-43m", "share_of_atoms": 0.438, "formation_energy_eV_per_atom": -0.432, "structure_is_from": "OQMD"}, {"formula": "Cu4I5", "space_group": "I-4", "share_of_atoms": 0.225, "formation_energy_eV_per_atom": -0.238, "structure_is_from": "OQMD"}, {"formula": "Cu3Cl4", "space_group": "I-42m", "share_of_atoms": 0.219, "formation_energy_eV_per_atom": -0.693, "structure_is_from": "OQMD"}, {"formula": "Cu", "share_of_atoms": 0.119}], "energy_above_that_mixture_meV_per_atom": 50}, "notes_on_the_results": {"notes": ["Through its 1 I, 2 Br and 1 Cl, Cu shares corners with 12 Cu (Cu–Cl/Br/I–Cu 105 to 113°).", "The formation energy is relative to fcc Cu, solid I₂, solid Br₂ and Cl₂ molecules.", "No lower state came from starting with parallel or opposed spins.", "The band gap is direct, at Γ."]}, "run_times": {"relaxation_and_ground_state": ["The learned potential PET-MAD, first guess at the structure, which DFT may not use (8 atoms): 10 s on 4 vCPUs (AMD EPYC).", "r²SCAN single point, 5 runs (8 atoms): from 5 s (32 k-points, light settings) to 14 s (200 k-points) on 4 vCPUs (Intel Xeon), summing to 53 s.", "r²SCAN relaxation (8 atoms, 75 k-points, 4 steps): 12 s on 4 vCPUs (Intel Xeon).", "r²SCAN single point with band energies, 2 runs (8 atoms, 75 k-points): 8 s (bands at 3 k-points) and 17 s (bands at 38 k-points) on 4 vCPUs (Intel Xeon).", "r²SCAN+SOC single point with band energies (8 atoms, 32 k-points, bands at 8 k-points): 25 s on 4 vCPUs (Intel Xeon).", "Together these used 8.3 vCPU-minutes."]}}